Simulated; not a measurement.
{"step": "CH2C* → CH2* + C*", "face": "Ru(10-15)", "about": "Part of a network of reactions for the thermal atomic layer deposition of Ru on itself. The slab was cut from the crystal at rev-vdW-DF2's lattice (a = 2.711, c = 4.276 Å), and is 7.2 Å thick, with its lowest 50% of atoms held. It has narrow (0001) terraces, between steps of both close-packed sorts. In rev-vdW-DF2's tests of this slab with Cl, CO and an adatom, a finer k-mesh than the energies' moved an energy of adsorption by up to 0.01 eV (0.6%), a wider cell (where the site was the same) by 0.01 eV (0.6%), and more held layers by 0.13 eV (7.0%), where the percentages are of those energies' mean size.", "method": "Plane-wave PAW DFT in our DFT code. rev-vdW-DF2 made the structures and vibrations, from starts that learned potentials proposed, and r²SCAN+rVV10, optB88-vdW and RPBE are single points on those structures. optB88-vdW is close kin to rev-vdW-DF2, so their agreement shows little, and RPBE has no dispersion, so it binds large fragments too weakly. A star marks what is adsorbed. Each fragment is alone in its cell on a clean face, where a film that grows is crowded and rough. Energies are electronic, with no zero-point energy unless they say so. The slab is Ru80, with its lowest 40 atoms held, in a cell of 1.35 nm² by 22.5 Å, with a dipole correction. Its k-mesh is 2×2 shifted for structures and 3×3 for energies, which are extrapolated from a Gaussian smearing of 0.2 eV. Each energy had a search for lower electronic states. rev-vdW-DF2's also tested for a magnet, and the other methods have spin only where it found one. Wavenumbers are with the slab held still, so by the reduced mass the stretch of a bond to one of its atoms is too low, by up to about half where that atom is much the lighter. Reactants and products are each at their lowest found, and apart, from runs that aren't among those timed here. Atoms count as bonded within 1.22 times the sum of their covalent radii plus 0.1 Å, and hollows of different stacking aren't told apart.", "search": "The learned potential PET-MAD began 18 scans and 40 guesses with the bonds half made, and refined the lowest, which it also tried at 24 other places. Another learned potential climbed from 32 copies of the lowest tops. DFT tried 4 of the lowest paths, and a lower one may exist. Moves between sites and conformers are taken to be faster than the step. One calculator jumped between all these structures, which is the likely cause of any warning on its trajectory's energy.", "known_errors": ["Against 15 barriers of small molecules on Ru, Rh, Ir and NiAl, derived from measurements (three are those of functionals that match molecular beams, one of them RPBE), the mean absolute error was 0.41 eV (46% of the mean size) in rev-vdW-DF2, 0.50 (55%) in r²SCAN+rVV10, 0.35 (39%) in optB88-vdW and 0.16 (18%) in RPBE. On average rev-vdW-DF2 put the 7 from the gas 0.56 eV (77%) too low, the 5 splittings on the surface 0.29 eV (31%) too low and the 3 recombinations 0.28 eV (22%) too high. In rev-vdW-DF2, 29 differences between them of over 0.2 eV (0.87 on average) were 58% off, and 86% had the right sign. So rev-vdW-DF2 missed our pass mark (0.2 eV and 25%, with differences under 50% off and 85% right in sign). RPBE met it. Trends between faces are barely tested. No measured case had a halogen, a precursor or a large ligand, or was on Mo or a silicide.", "A random 162 steps were searched again on PET-MAD alone, about three times as hard and from another seed. In rev-vdW-DF2 its top was over 0.1 eV lower (about 14% of a typical barrier) in 24, and that much higher in 11. Only 10 of the lower ones were converged saddles that lead to the products, and those were at most 0.5 eV lower.", "As a test of the program alone, VASP made r²SCAN+rVV10 single points on the same structures for 1099 steps of smaller fragments without spin. Its barriers differed from our DFT code's by a mean 0.004 eV (0.6% of their mean size), and by at most 0.03."], "outcome": "The top is a saddle that was converged on DFT's forces, with a negative curvature along its mode. DFT relaxations from its two sides gave the structures before and after it. Those could stop at 0.05 eV/Å, so either may be a shelf and no true minimum.", "top_above_the_reactants_eV": {"rev-vdW-DF2": 1.29, "r²SCAN+rVV10": 1.3, "optB88-vdW": 1.3, "RPBE": 1.28, "range": "0.02 eV, 2% of their mean size (0.01 eV without RPBE)"}, "reaction_energy_eV": {"rev-vdW-DF2": 0.24, "r²SCAN+rVV10": 0.16, "optB88-vdW": 0.35, "RPBE": 0.24, "range": "0.19 eV, 77% of their mean size (0.19 eV without RPBE)", "signs": "agree"}, "rates": {"about": "By transition-state theory, at kT/h over the highest in free energy of the top and the two sides, with no tunnelling, diffusion or count of equivalent paths. Where two fragments meet, a constant is per site, and is to be multiplied by both coverages. The adsorbate's atoms vibrate harmonically on a rigid slab, with imaginary modes and those under 50 cm⁻¹ raised to that, which understates the entropy of what is loosely bound.", "°C": [200, 300, 400], "forward": {"rev-vdW-DF2_zero_point_change_to_the_top_eV": -0.08, "rev-vdW-DF2_prefactor_over_the_top_at_300_°C_per_s": "8.6e+12", "log10_rate_constant_per_s": {"rev-vdW-DF2": [0.0, 2.3, 3.9], "r²SCAN+rVV10": [-0.2, 2.2, 3.8], "optB88-vdW": [-0.1, 2.2, 3.9], "RPBE": [0.1, 2.4, 4.0], "range": [0.3, 0.2, 0.2], "range_without_RPBE": [0.2, 0.1, 0.1]}}, "backward": {"rev-vdW-DF2_zero_point_change_to_the_top_eV": -0.01, "rev-vdW-DF2_prefactor_over_the_top_at_300_°C_per_s": "6.6e+12", "log10_rate_constant_per_s": {"rev-vdW-DF2": [1.8, 3.7, 5.1], "r²SCAN+rVV10": [0.7, 2.8, 4.3], "optB88-vdW": [2.8, 4.6, 5.8], "RPBE": [1.8, 3.7, 5.1], "range": [2.1, 1.8, 1.5], "range_without_RPBE": [2.1, 1.8, 1.5]}}}, "in_rev-vdW-DF2": {"apart": {"CH2C*": "C to 3 Ru; C to 2 Ru", "CH2*": "C to 3 Ru; H to 1 Ru", "C*": "C to 5 Ru"}, "along_the_path": {"before": {"eV_against_the_top_on_the_structures_mesh": -1.28, "parting_C1–C2_Å": 1.46, "bonded": "C to 3 Ru; C to 2 Ru"}, "top": {"eV_against_the_top_on_the_structures_mesh": 0.0, "parting_C1–C2_Å": 2.25, "bonded": "C to 3 Ru; C to 2 Ru; H to 1 Ru"}, "after": {"eV_against_the_top_on_the_structures_mesh": -0.48, "parting_C1–C2_Å": 3.34, "bonded": "C to 3 Ru; C to 2 Ru"}}, "at_the_top": {"bonds_to_the_slab_Å": {"C1–Ru(s)": [1.95, 1.95, 1.97], "C2–Ru(s)": [2.01, 2.14], "H4–Ru(s)": [1.92]}, "own_bonds_Å": {"C2–H3": 1.1, "C2–H4": 1.17}, "bader_charge_e": -0.9, "bader_charges_e": {"C1": -0.58, "C2": -0.41, "H3": 0.1, "H4": -0.0}, "work_function_eV": {"clean": 4.87, "with_it": 4.78}, "d_band_centre_of_the_bonded_atoms_when_clean_eV": -1.45, "largest_move_of_a_slab_atom_Å": 0.12, "wavenumbers_cm-1": "304i 249 329 414 480 514 526 611 708 1409 2287 3008", "structure_Å": "C1 0.00 0.00 -0.21; C2 1.72 0.33 1.20; H3 0.93 0.62 1.91; H4 2.15 -0.65 1.69; Ru(s) 0.26 1.49 -1.47; Ru(s) 0.56 -1.35 -1.49; Ru(s) -1.89 -0.18 -0.65; Ru(s) 2.56 1.61 -0.09; Ru(s) 2.78 -1.02 -0.08"}}, "run_times": ["a search for a fragment's poses with the learned potential PET-MAD (84 atoms): 197 s on 16 vCPUs (AMD EPYC).", "a search for a step's saddles with the learned potential PET-MAD (84 atoms): 1,213 s on 16 vCPUs (Intel Xeon).", "rev-vdW-DF2 search for a saddle and its ends in our DFT code, with the learned potential PET-MAD choosing the steps, 2 runs (84 atoms): 445 to 3,504 s each on 16 vCPUs (AMD EPYC, Intel Xeon).", "rev-vdW-DF2 relaxation of a slab in our DFT code (80 atoms): 45 s on 16 vCPUs (AMD EPYC).", "rev-vdW-DF2 single point on a slab in our DFT code, with a search for lower electronic states, 3 runs (80 to 84 atoms): 29 to 1,471 s each on 16 vCPUs (AMD EPYC, Intel Xeon).", "r²SCAN+rVV10 single point on a slab in our DFT code, with a search for lower electronic states, 2 runs (80 to 84 atoms): 156 to 340 s each on 16 vCPUs (AMD EPYC, Intel Xeon).", "optB88-vdW single point on a slab in our DFT code, with a search for lower electronic states, 2 runs (80 to 84 atoms): 54 to 90 s each on 16 vCPUs (AMD EPYC, Intel Xeon).", "RPBE single point on a slab in our DFT code, with a search for lower electronic states, 2 runs (80 to 84 atoms): 37 to 57 s each on 16 vCPUs (AMD EPYC).", "searches for saddles and their ends with a learned potential, and not DFT (84 atoms): 23 s on one shared H100.", "rev-vdW-DF2 force constants of an adsorbate by finite differences in our DFT code (84 atoms): 977 s on 16 vCPUs (Intel Xeon)."]}